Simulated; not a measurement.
{"material": "amorphous SiO₂/largely crystalline HfO₂ with an oxide layer of 50% Ho and 50% Lu", "family": "dipole layers between amorphous silica and largely crystalline hafnia", "design": {"dopant": "Lu", "codopant": "Ho", "share": 50}, "added_cations_1e14_per_cm2": {"Ho": 3.63, "Lu": 3.63}, "method": "Learned potentials made this structure. NEP89 quenched the two films, and PET-MAD relaxed them, and then, with every mass set to 25 u, melted the middle of the stack at 5000 K, held it at 3200 K for 4.5 ps, cooled it to 1400 K in 9 ps and then to 100 K, and relaxed it. r²SCAN in our DFT code at 500 eV (PAW, Γ point, dipole correction) then relaxed it for up to 12 steps, towards 0.12 eV/Å. Atoms tagged 0 stayed where the potentials put them, and those tagged 2 moved as one body. The undoped stacks' and crystalline oxides' values were calculated beforehand in our DFT code, with the same PAW files. A threshold shift is the vacuum step of a blank, which is the same stack with a layer of HfO₂, less this stack's. The learned potential is poor for open 4f shells, so it melted Y in place of Ho, and only the DFT relaxation tells the two apart. There Ho is trivalent, with its 4f electrons held in the core, so their levels are left out of the gap.", "check_against_measurements": "This method missed its check: for six elements, differences between mean shifts were 0.32 V off, where 0.25 was allowed and predicting no change gives 0.44. That supports a large change's direction, and not its size. The other quantities are unchecked. No measured shift was compared for Ho. No measured shift was compared for Lu.", "limits": "There is no silicon channel, gate metal or fixed charge, and the layer was put at the interface by hand. The potentials have no explicit long-range electrostatics. PET-MAD's energies favour large dipoles more than r²SCAN's do, so it probably exaggerates differences between layers. The slab's free faces can set its gap. The melt's height is fixed by an assumed volume for each oxide, which the added thickness mostly repeats.", "note": "This is one small glass. Its step scatters from glass to glass by 0.6 to 1.2 V, depending on the layer, so only the mean of many is a prediction. A state's shares are as our DFT code divides it among the atoms, and another division would give other shares.", "caution": "Some of these results are doubtful; see the notes after them.", "zero_of_the_shifts": "The blank only adds HfO₂ to HfO₂, which should shift nothing, yet its vacuum step lies 0.26 ± 0.05 V from that of the stack with no layer, for an unknown cause. So the zero of these shifts is unsure by about that much, and those from the blank were mostly more negative than the measured ones. This layer's mean shift is negative from the blank and positive from the stack with no layer, so the calculation doesn't show which way it moves a threshold.", "threshold_shift_of_all_cells_V": {"mean": -0.219, "standard_error": 0.072, "cells": 128, "mean_from_the_stack_with_no_layer": 0.046}, "r2SCAN": {"vacuum_step_hafnia_less_silica_eV": -1.373, "slab_gap_eV": 4.108, "highest_filled_state_shares": {"O": 0.96, "Si": 0.0, "Hf": 0.03, "Lu": 0.01, "Ho": 0.01}, "lowest_empty_state_shares": {"O": 0.42, "Si": 0.0, "Hf": 0.54, "Lu": 0.02, "Ho": 0.01}, "threshold_shift_V": -0.128, "largest_force_left_eV_per_angstrom": 0.112, "dopants": {"Ho": {"effective_coordination_number": 5.32, "oxygen_bond_angstrom": 2.234, "share_of_its_oxygens_on_Si": 0.2, "share_of_its_oxygens_on_Hf": 0.7}, "Lu": {"effective_coordination_number": 5.53, "oxygen_bond_angstrom": 2.219, "share_of_its_oxygens_on_Si": 0.15, "share_of_its_oxygens_on_Hf": 0.8}}, "Si_O_Si_bridges": 44, "oxygens_on_one_Si": 8, "O_O_bonds": 0}, "structure_from_the_learned_potentials": {"cell_angstrom": [10.5, 10.5, 29.0], "elements": "O Si O O O O Si O O O Si O O O Si O O Si O Si O Si O O O Si O Si Si O Si Si O O O O Si O O O O O Si O O O O O Si Si Si Si O O O O O O O O Si O O Si Si Si O O Si O Si O O Hf O Hf Hf Hf Hf O Hf O Hf Hf O O Hf O Hf O Hf O Hf O O Hf O O O Hf O Hf O O O O O O O O O O Hf O O O O O O O O O O O Hf Hf Hf O Hf O O Hf O O O O Hf O Hf O Hf O O O O Lu O O O O Lu O Ho O O O O Ho Lu Ho O O Lu Ho", "tags": "01010000100110100100010101110100001000111101111011010101101111101001001111221122122112121211222211111221222112212122211112221221111212111222212111111111111111111111", "positions_angstrom": [[2.121, 7.28, 5.231], [6.641, 9.14, 9.8], [10.264, 1.556, 7.966], [3.658, 5.462, 13.611], [2.691, 8.242, 7.72], [8.355, 8.876, 6.785], [4.831, 10.38, 6.114], [0.05, 10.174, 6.005], [5.993, 1.649, 11.715], [6.27, 8.581, 8.353], [0.687, 0.964, 6.742], [2.508, 9.071, 11.149], [1.362, 2.606, 10.038], [10.127, 7.461, 5.602], [1.906, 7.577, 11.288], [0.096, 8.623, 8.018], [5.405, 4.219, 6.38], [5.687, 5.075, 10.11], [1.073, 3.748, 7.57], [0.381, 2.865, 8.725], [3.674, 9.359, 5.536], [8.427, 3.896, 10.393], [3.021, 3.514, 5.708], [6.266, 6.261, 11.067], [0.8, 4.905, 5.247], [4.399, 6.075, 14.946], [8.149, 7.576, 12.676], [4.626, 1.58, 12.633], [0.868, 6.426, 5.814], [5.029, 2.068, 14.091], [1.425, 3.586, 5.995], [3.498, 0.993, 8.337], [4.831, 1.484, 5.64], [4.603, 10.494, 7.707], [7.241, 0.166, 9.923], [6.742, 6.724, 6.623], [9.913, 8.779, 6.555], [4.023, 2.496, 7.939], [3.496, 0.586, 9.897], [1.905, 4.375, 12.023], [8.194, 0.056, 12.302], [8.685, 5.386, 11.18], [6.857, 8.356, 6.867], [4.48, 4.489, 11.034], [3.221, 6.631, 11.356], [9.609, 3.745, 9.307], [6.903, 4.021, 9.856], [1.055, 6.288, 7.433], [3.371, 5.182, 12.02], [7.775, 6.803, 11.29], [1.317, 7.613, 8.323], [7.983, 9.152, 13.212], [0.813, 2.128, 5.592], [9.281, 9.358, 14.154], [2.126, 0.716, 7.485], [4.117, 0.038, 12.484], [3.368, 2.375, 11.971], [6.137, 9.443, 5.871], [8.407, 2.433, 11.17], [1.222, 7.236, 9.862], [3.863, 9.923, 11.004], [0.821, 1.908, 12.617], [5.972, 5.682, 14.837], [5.452, 5.758, 6.994], [7.438, 1.102, 11.258], [3.242, 7.932, 6.202], [4.287, 6.706, 6.387], [5.227, 9.12, 10.614], [4.372, 2.923, 6.396], [5.309, 5.519, 8.6], [1.808, 2.717, 11.65], [7.822, 8.096, 10.285], [2.831, 1.753, 18.002], [6.015, 9.19, 15.78], [2.613, 3.336, 21.748], [4.363, 4.75, 22.234], [4.151, 5.817, 18.324], [9.663, 5.907, 19.581], [4.362, 9.997, 22.248], [6.117, 5.862, 21.954], [6.243, 8.098, 19.638], [9.612, 3.332, 21.752], [0.862, 4.748, 22.234], [2.516, 8.35, 19.668], [0.586, 4.554, 20.216], [2.612, 0.61, 21.952], [9.676, 8.729, 19.626], [4.362, 8.623, 23.719], [9.609, 3.008, 19.578], [7.859, 3.375, 23.707], [4.308, 0.392, 18.347], [4.34, 7.712, 15.197], [9.614, 2.081, 23.336], [2.612, 8.584, 21.764], [4.359, 3.378, 23.705], [0.864, 9.996, 22.248], [8.094, 4.54, 20.08], [9.539, 2.023, 17.662], [9.037, 5.601, 15.352], [7.239, 5.92, 16.284], [9.55, 9.797, 17.924], [7.865, 4.748, 22.237], [0.862, 6.182, 23.765], [9.966, 7.136, 17.933], [4.363, 0.939, 23.764], [6.11, 3.338, 21.75], [6.11, 8.585, 21.764], [0.86, 2.038, 19.711], [6.096, 6.404, 17.983], [0.863, 0.938, 23.766], [0.866, 3.376, 23.705], [0.701, 7.276, 20.055], [2.613, 7.329, 23.343], [4.632, 4.466, 19.864], [7.868, 6.182, 23.768], [9.612, 0.605, 21.956], [6.115, 0.61, 21.954], [0.87, 9.822, 20.062], [7.566, 7.909, 16.169], [7.42, 3.909, 16.673], [9.901, 4.53, 18.051], [9.614, 5.86, 21.95], [9.611, 8.581, 21.763], [4.363, 6.183, 23.763], [6.075, 2.963, 19.676], [7.861, 9.995, 22.25], [6.113, 2.086, 23.335], [7.849, 9.729, 20.086], [2.647, 3.001, 19.608], [4.433, 1.89, 19.971], [2.523, 4.532, 18.386], [2.614, 2.086, 23.333], [2.642, 7.189, 17.889], [2.612, 5.862, 21.949], [8.116, 7.254, 19.815], [2.552, 9.651, 18.077], [9.434, 3.59, 16.203], [7.863, 0.937, 23.769], [9.614, 7.328, 23.343], [0.863, 8.623, 23.719], [6.115, 7.331, 23.345], [1.06, 7.207, 15.503], [7.858, 8.622, 23.721], [4.347, 7.223, 19.808], [0.862, 10.259, 15.738], [2.631, 8.805, 16.083], [0.735, 4.238, 15.533], [4.341, 10.221, 16.299], [7.849, 1.971, 19.785], [6.529, 9.266, 13.862], [7.741, 0.467, 18.222], [6.05, 9.398, 18.12], [9.735, 8.459, 16.13], [8.867, 2.233, 14.845], [4.238, 9.74, 20.07], [5.902, 1.818, 17.893], [0.93, 7.287, 12.507], [0.357, 5.809, 13.936], [10.236, 0.817, 14.058], [0.893, 0.658, 17.939], [3.791, 5.404, 16.285], [7.245, 0.24, 16.094], [1.212, 5.679, 17.115], [6.499, 2.176, 15.61]]}, "structure_after_r2SCAN": {"cell_angstrom": [10.5, 10.5, 29.0], "elements": "O Si O O O O Si O O O Si O O O Si O O Si O Si O Si O O O Si O Si Si O Si Si O O O O Si O O O O O Si O O O O O Si Si Si Si O O O O O O O O Si O O Si Si Si O O Si O Si O O Hf O Hf Hf Hf Hf O Hf O Hf Hf O O Hf O Hf O Hf O Hf O O Hf O O O Hf O Hf O O O O O O O O O O Hf O O O O O O O O O O O Hf Hf Hf O Hf O O Hf O O O O Hf O Hf O Hf O O O O Lu O O O O Lu O Ho O O O O Ho Lu Ho O O Lu Ho", "tags": "01010000100110100100010101110100001000111101111011010101101111101001001111221122122112121211222211111221222112212122211112221221111212111222212111111111111111111111", "positions_angstrom": [[2.121, 7.28, 5.231], [6.664, 9.122, 9.79], [10.264, 1.556, 7.966], [3.783, 5.343, 13.462], [2.691, 8.242, 7.72], [8.355, 8.876, 6.785], [4.831, 10.38, 6.114], [0.05, 10.174, 6.005], [6.042, 1.574, 11.658], [6.27, 8.581, 8.353], [0.687, 0.964, 6.742], [2.565, 9.024, 11.142], [1.412, 2.593, 9.982], [10.127, 7.461, 5.602], [1.97, 7.529, 11.249], [0.096, 8.623, 8.018], [5.405, 4.219, 6.38], [5.733, 5.026, 10.066], [1.073, 3.748, 7.57], [0.381, 2.865, 8.725], [3.674, 9.359, 5.536], [8.444, 3.859, 10.355], [3.021, 3.514, 5.708], [6.301, 6.187, 11.057], [0.8, 4.905, 5.247], [4.653, 5.904, 14.724], [8.275, 7.494, 12.598], [4.682, 1.564, 12.591], [0.868, 6.426, 5.814], [5.104, 2.067, 14.029], [1.425, 3.586, 5.995], [3.498, 0.993, 8.337], [4.831, 1.484, 5.64], [4.603, 10.494, 7.707], [7.283, 0.14, 9.84], [6.742, 6.724, 6.623], [9.913, 8.779, 6.555], [4.023, 2.496, 7.939], [3.5, 0.568, 9.892], [1.936, 4.346, 11.951], [8.296, -0.002, 12.175], [8.711, 5.326, 11.139], [6.857, 8.356, 6.867], [4.512, 4.4, 10.918], [3.27, 6.562, 11.237], [9.63, 3.748, 9.283], [6.943, 3.983, 9.771], [1.055, 6.288, 7.433], [3.428, 5.113, 11.896], [7.812, 6.739, 11.246], [1.317, 7.613, 8.323], [8.091, 9.085, 13.06], [0.813, 2.128, 5.592], [9.386, 9.276, 14.001], [2.126, 0.716, 7.485], [4.122, 0.036, 12.471], [3.431, 2.374, 11.922], [6.137, 9.443, 5.871], [8.435, 2.399, 11.119], [1.217, 7.233, 9.854], [3.894, 9.908, 10.993], [0.885, 1.875, 12.519], [6.226, 5.558, 14.503], [5.452, 5.758, 6.994], [7.492, 1.054, 11.187], [3.242, 7.932, 6.202], [4.287, 6.706, 6.387], [5.266, 9.121, 10.62], [4.372, 2.923, 6.396], [5.309, 5.519, 8.6], [1.876, 2.686, 11.577], [7.823, 8.049, 10.256], [3.002, 1.547, 17.726], [6.176, 9.035, 15.562], [2.81, 3.087, 21.461], [4.56, 4.501, 21.947], [4.37, 5.611, 18.072], [9.817, 5.684, 19.338], [4.56, 9.749, 21.96], [6.314, 5.613, 21.666], [6.435, 7.883, 19.35], [9.808, 3.084, 21.465], [1.06, 4.499, 21.947], [2.714, 8.125, 19.384], [0.774, 4.321, 19.933], [2.809, 0.361, 21.664], [9.86, 8.498, 19.337], [4.558, 8.375, 23.432], [9.81, 2.774, 19.312], [8.056, 3.126, 23.419], [4.493, 0.198, 18.082], [4.542, 7.526, 14.986], [9.81, 1.833, 23.048], [2.809, 8.335, 21.477], [4.556, 3.129, 23.417], [1.061, 9.747, 21.96], [8.267, 4.3, 19.808], [9.73, 1.811, 17.387], [9.221, 5.437, 15.106], [7.426, 5.773, 16.016], [9.748, 9.582, 17.639], [8.062, 4.499, 21.95], [1.059, 5.933, 23.477], [10.084, 6.931, 17.684], [4.56, 0.69, 23.477], [6.307, 3.089, 21.463], [6.307, 8.337, 21.477], [1.056, 1.813, 19.438], [6.309, 6.265, 17.74], [1.06, 0.689, 23.478], [1.062, 3.128, 23.417], [0.908, 7.037, 19.74], [2.81, 7.08, 23.056], [4.835, 4.25, 19.601], [8.065, 5.933, 23.48], [9.81, 0.356, 21.669], [6.312, 0.362, 21.666], [1.047, 9.592, 19.772], [7.757, 7.758, 15.902], [7.592, 3.776, 16.471], [10.075, 4.326, 17.814], [9.811, 5.611, 21.662], [9.808, 8.333, 21.475], [4.56, 5.934, 23.476], [6.288, 2.761, 19.391], [8.058, 9.747, 21.962], [6.31, 1.837, 23.047], [8.044, 9.5, 19.79], [2.848, 2.793, 19.319], [4.632, 1.682, 19.684], [2.732, 4.337, 18.116], [2.811, 1.838, 23.046], [2.868, 6.981, 17.596], [2.808, 5.614, 21.661], [8.286, 7.024, 19.592], [2.73, 9.449, 17.818], [9.599, 3.432, 15.982], [8.06, 0.688, 23.482], [9.811, 7.08, 23.056], [1.06, 8.375, 23.432], [6.312, 7.082, 23.058], [1.224, 7.006, 15.311], [8.055, 8.373, 23.433], [4.536, 7.012, 19.553], [1.038, 10.055, 15.518], [2.803, 8.611, 15.833], [0.908, 4.061, 15.342], [4.496, 10.046, 16.045], [8.044, 1.745, 19.51], [6.604, 9.175, 13.628], [7.943, 0.262, 17.938], [6.232, 9.217, 17.842], [9.92, 8.26, 15.875], [8.979, 2.094, 14.644], [4.431, 9.525, 19.789], [6.097, 1.634, 17.617], [1.028, 7.217, 12.479], [0.529, 5.605, 13.772], [10.385, 0.678, 13.927], [1.085, 0.433, 17.703], [4.164, 5.16, 16.066], [7.399, 0.091, 15.828], [1.364, 5.505, 16.935], [6.683, 2.045, 15.415]]}, "notes_on_the_results": {"known_limit": "Where our DFT code holds a lanthanide's 4f shell in the core, it uses pslibrary's PAW files with an added f projector. That projector was set by agreement with VASP, so a repeat in VASP isn't wholly independent. "}, "run_times": ["melt and quench of 2 cells with the learned potential PET-MAD, 64 runs (164 atoms): 3,390 to 8,119 s each on 4 vCPUs (AMD EPYC).", "r²SCAN relaxation in our DFT code, 128 runs (164 atoms): 139 to 1,400 s each on 16 vCPUs (AMD EPYC, Intel Xeon).", "HSE06 single point in our DFT code, 4 runs (164 atoms): 642 to 1,086 s each on 16 vCPUs (AMD EPYC, Intel Xeon)."]}